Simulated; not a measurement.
{"material": "amorphous Sr₀.₆Sm₀.₄O₁.₂ on GaN", "family": "amorphous insulators on GaN and silicon carbide", "design": {"channel": "GaN", "host": "Sr", "guest": "Sm", "share": 0.4, "nitrogen": 0}, "what": "one periodic stack of amorphous Sr₀.₆Sm₀.₄O₁.₂ and GaN(0001), with two interfaces", "formula": "Ga120Sm18Sr27H18N120O63", "method": "Quenched from the melt with the learned potential PET-MAD, and partly relaxed in r²SCAN (our DFT code) with the channel's inner planes held. The barriers use this stack's line-up, HSE06 edges for the channel, and dielectric-dependent PBE0 edges for the vibrating glass. The channel is two mirrored halves, whose backs are capped with hydrogen and face each other across a gap.", "check_against_measurements": {"summary": "Barriers for holes were compared with 18 photoemission values from three groups, mostly of simple oxides on GaN. A change of insulator within one group's values was 0.63 eV off, against 1.03 eV for predicting no change, but among the metal oxides alone it was hardly better than predicting no change. Barriers for electrons failed the same check (1.6 eV off, no better than no change), and oxynitrides, the interface's own dipole and the other properties are unchecked.", "properties": {"barrier for holes": {"bar": "missed, with an error in a change of 0.63 eV, where 0.5 was allowed and predicting no change gives 1.03", "least_change_taken_as_resolved": "0.65 eV"}}, "failed": {"barrier for electrons": "an error in a change of 1.63 eV, against a bar of 0.50 and 1.60 for predicting no change"}}, "known_limit": "Against 12 measured cases on GaN and SiC, ten of this method's conduction edges were within about 0.8 eV, as often high as low. MgO's was about 3 eV too low, and that of an oxide of Al and Ti 1.5 eV too high. So a change in the barrier for electrons between insulators was no better than predicting none. Where our DFT code holds a lanthanide's 4f shell in the core, it uses pslibrary's PAW files with an added f projector. That projector was set by agreement with VASP, so a repeat in VASP isn't wholly independent.", "caveats": ["The learned potential treated Sm as Y. DFT has Sm with its 4f shell in the core, so the edges leave out any 4f levels.", "By our own rule, a cell is partly crystallised if its cations' strongest Bragg peak is over half a perfect crystal's. Glassy ones have 0.15 to 0.4 of it, and some lie between.", "The hybrid's gaps of these glasses can miss those of real films by about 2 eV either way. Silica's is 9.9 eV against a measured 8.9 (Afanas'ev and Stesmans, 2000), and MgO's barriers on GaN are 2.3 eV for holes and 0.1 for electrons, against a measured 1.2 and 2.8 (Supardan and colleagues, 2019)."], "quench_ps": 13.8, "partly_crystallised": false, "strongest_bragg_peak_of_the_cations": 0.333, "barriers_ev": {"electrons": 1.338, "holes": 0.138}, "r2scan_gap_at_one_k_point_ev": 1.573, "largest_force_left_ev_angstrom": 0.18, "structure_from_learned_potential": {"lattice_angstrom": [[9.567, 5.524, 0.0], [-9.567, 5.524, 0.0], [0.0, 0.0, 48.844]], "sites_fractional": [["Ga", 0.0094, 0.5047, 0.5771], ["Ga", 0.1592, 0.8359, 0.5772], ["Ga", 0.0034, 0.9989, 0.5664], ["Ga", 0.1706, 0.3337, 0.5754], ["Ga", 0.3407, 0.6897, 0.5768], ["Ga", 0.3442, 0.1669, 0.577], ["Ga", 0.4949, 0.5106, 0.576], ["Ga", 0.6834, 0.8388, 0.576], ["Ga", 0.4994, 0.9995, 0.5681], ["Ga", 0.6625, 0.3384, 0.5661], ["Ga", 0.8309, 0.6632, 0.577], ["Ga", 0.8397, 0.1743, 0.577], ["N", 0.1676, 0.6752, 0.5622], ["N", 0.3316, 0.9973, 0.561], ["N", 0.1759, 0.1659, 0.5617], ["N", 0.33, 0.511, 0.5623], ["N", 0.5156, 0.8409, 0.5612], ["N", 0.4969, 0.3421, 0.5609], ["N", 0.6676, 0.6666, 0.5616], ["N", 0.8403, 0.01, 0.5607], ["N", 0.6678, 0.1703, 0.5617], ["N", 0.8377, 0.4995, 0.5616], ["N", 0.9925, 0.827, 0.5603], ["N", 0.0038, 0.3359, 0.562], ["Ga", 0.1671, 0.6677, 0.5223], ["Ga", 0.3306, 0.9991, 0.5209], ["Ga", 0.1696, 0.1689, 0.5209], ["Ga", 0.3327, 0.5021, 0.5222], ["Ga", 0.5013, 0.8314, 0.5209], ["Ga", 0.4969, 0.3348, 0.5206], ["Ga", 0.6669, 0.6662, 0.522], ["Ga", 0.8319, 0.0008, 0.5207], ["Ga", 0.6685, 0.1666, 0.52], ["Ga", 0.8373, 0.5029, 0.521], ["Ga", 0.9991, 0.8301, 0.5205], ["Ga", 0.0009, 0.3343, 0.5222], ["N", 0.0, 0.5, 0.5082], ["N", 0.1667, 0.8333, 0.5082], ["N", 0.0, 0.0, 0.5082], ["N", 0.1667, 0.3333, 0.5082], ["N", 0.3333, 0.6667, 0.5082], ["N", 0.3333, 0.1667, 0.5082], ["N", 0.5, 0.5, 0.5082], ["N", 0.6667, 0.8333, 0.5082], ["N", 0.5, 0.0, 0.5082], ["N", 0.6667, 0.3333, 0.5082], ["N", 0.8333, 0.6667, 0.5082], ["N", 0.8333, 0.1667, 0.5082], ["Ga", 0.0, 0.5, 0.4681], ["Ga", 0.1667, 0.8333, 0.4681], ["Ga", 0.0, 0.0, 0.4681], ["Ga", 0.1667, 0.3333, 0.4681], ["Ga", 0.3333, 0.6667, 0.4681], ["Ga", 0.3333, 0.1667, 0.4681], ["Ga", 0.5, 0.5, 0.4681], ["Ga", 0.6667, 0.8333, 0.4681], ["Ga", 0.5, 0.0, 0.4681], ["Ga", 0.6667, 0.3333, 0.4681], ["Ga", 0.8333, 0.6667, 0.4681], ["Ga", 0.8333, 0.1667, 0.4681], ["N", 0.1667, 0.6667, 0.455], ["N", 0.3333, 1.0, 0.455], ["N", 0.1667, 0.1667, 0.455], ["N", 0.3333, 0.5, 0.455], ["N", 0.5, 0.8333, 0.455], ["N", 0.5, 0.3333, 0.455], ["N", 0.6667, 0.6667, 0.455], ["N", 0.8333, 1.0, 0.455], ["N", 0.6667, 0.1667, 0.455], ["N", 0.8333, 0.5, 0.455], ["N", 0.0, 0.8333, 0.455], ["N", 1.0, 0.3333, 0.455], ["Ga", 0.1667, 0.6667, 0.4149], ["Ga", 0.3333, 1.0, 0.4149], ["Ga", 0.1667, 0.1667, 0.4149], ["Ga", 0.3333, 0.5, 0.4149], ["Ga", 0.5, 0.8333, 0.4149], ["Ga", 0.5, 0.3333, 0.4149], ["Ga", 0.6667, 0.6667, 0.4149], ["Ga", 0.8333, 1.0, 0.4149], ["Ga", 0.6667, 0.1667, 0.4149], ["Ga", 0.8333, 0.5, 0.4149], ["Ga", 0.0, 0.8333, 0.4149], ["Ga", 1.0, 0.3333, 0.4149], ["N", 0.0, 0.5, 0.4018], ["N", 0.1667, 0.8333, 0.4018], ["N", 0.0, 0.0, 0.4018], ["N", 0.1667, 0.3333, 0.4018], ["N", 0.3333, 0.6667, 0.4018], ["N", 0.3333, 0.1667, 0.4018], ["N", 0.5, 0.5, 0.4018], ["N", 0.6667, 0.8333, 0.4018], ["N", 0.5, 0.0, 0.4018], ["N", 0.6667, 0.3333, 0.4018], ["N", 0.8333, 0.6667, 0.4018], ["N", 0.8333, 0.1667, 0.4018], ["Ga", 0.0, 0.5, 0.3617], ["Ga", 0.1667, 0.8333, 0.3617], ["Ga", 0.0, 0.0, 0.3617], ["Ga", 0.1667, 0.3333, 0.3617], ["Ga", 0.3333, 0.6667, 0.3617], ["Ga", 0.3333, 0.1667, 0.3617], ["Ga", 0.5, 0.5, 0.3617], ["Ga", 0.6667, 0.8333, 0.3617], ["Ga", 0.5, 0.0, 0.3617], ["Ga", 0.6667, 0.3333, 0.3617], ["Ga", 0.8333, 0.6667, 0.3617], ["Ga", 0.8333, 0.1667, 0.3617], ["N", 0.1667, 0.6667, 0.3486], ["N", 0.3333, 1.0, 0.3486], ["N", 0.1667, 0.1667, 0.3486], ["N", 0.3333, 0.5, 0.3486], ["N", 0.5, 0.8333, 0.3486], ["N", 0.5, 0.3333, 0.3486], ["N", 0.6667, 0.6667, 0.3486], ["N", 0.8333, 1.0, 0.3486], ["N", 0.6667, 0.1667, 0.3486], ["N", 0.8333, 0.5, 0.3486], ["N", 0.0, 0.8333, 0.3486], ["N", 1.0, 0.3333, 0.3486], ["H", 0.3333, 1.0, 0.3278], ["H", 0.1667, 0.1667, 0.3278], ["H", 0.3333, 0.5, 0.3278], ["H", 0.5, 0.8333, 0.3278], ["H", 0.6667, 0.6667, 0.3278], ["H", 0.6667, 0.1667, 0.3278], ["H", 0.8333, 0.5, 0.3278], ["H", 0.0, 0.8333, 0.3278], ["H", 1.0, 0.3333, 0.3278], ["Ga", 0.0033, 0.5078, 0.9977], ["Ga", 0.1719, 0.8373, 0.0069], ["Ga", 0.0037, 0.9991, 0.9985], ["Ga", 0.166, 0.3359, 0.0102], ["Ga", 0.3397, 0.6595, 0.9978], ["Ga", 0.337, 0.1811, 0.9992], ["Ga", 0.4978, 0.4934, 0.0072], ["Ga", 0.6596, 0.8359, 0.9996], ["Ga", 0.4975, 0.003, 0.995], ["Ga", 0.6763, 0.3346, 0.9974], ["Ga", 0.8311, 0.6679, 0.9955], ["Ga", 0.8422, 0.1716, 0.9999], ["N", 0.1744, 0.6693, 0.0121], ["N", 0.3348, 0.0107, 0.0124], ["N", 0.1644, 0.1662, 0.0142], ["N", 0.3355, 0.4982, 0.0167], ["N", 0.493, 0.835, 0.0123], ["N", 0.5106, 0.3336, 0.0144], ["N", 0.6633, 0.6676, 0.0122], ["N", 0.8355, 0.9982, 0.0122], ["N", 0.6693, 0.1641, 0.0116], ["N", 0.8366, 0.5064, 0.0117], ["N", 0.0002, 0.8319, 0.0125], ["N", 0.002, 0.3427, 0.0146], ["Ga", 0.1674, 0.6646, 0.0531], ["Ga", 0.3364, 0.003, 0.0532], ["Ga", 0.1663, 0.1635, 0.0542], ["Ga", 0.3348, 0.5023, 0.0561], ["Ga", 0.4989, 0.8344, 0.0521], ["Ga", 0.5022, 0.3318, 0.0541], ["Ga", 0.6687, 0.669, 0.0531], ["Ga", 0.8336, 1.0, 0.0525], ["Ga", 0.6662, 0.1658, 0.0518], ["Ga", 0.8331, 0.5009, 0.0518], ["Ga", 0.9979, 0.8325, 0.0532], ["Ga", 0.9969, 0.3343, 0.0544], ["N", 0.0, 0.5, 0.0663], ["N", 0.1667, 0.8333, 0.0663], ["N", 0.0, 0.0, 0.0663], ["N", 0.1667, 0.3333, 0.0663], ["N", 0.3333, 0.6667, 0.0663], ["N", 0.3333, 0.1667, 0.0663], ["N", 0.5, 0.5, 0.0663], ["N", 0.6667, 0.8333, 0.0663], ["N", 0.5, 0.0, 0.0663], ["N", 0.6667, 0.3333, 0.0663], ["N", 0.8333, 0.6667, 0.0663], ["N", 0.8333, 0.1667, 0.0663], ["Ga", 0.0, 0.5, 0.1063], ["Ga", 0.1667, 0.8333, 0.1063], ["Ga", 0.0, 0.0, 0.1063], ["Ga", 0.1667, 0.3333, 0.1063], ["Ga", 0.3333, 0.6667, 0.1063], ["Ga", 0.3333, 0.1667, 0.1063], ["Ga", 0.5, 0.5, 0.1063], ["Ga", 0.6667, 0.8333, 0.1063], ["Ga", 0.5, 0.0, 0.1063], ["Ga", 0.6667, 0.3333, 0.1063], ["Ga", 0.8333, 0.6667, 0.1063], ["Ga", 0.8333, 0.1667, 0.1063], ["N", 0.1667, 0.6667, 0.1195], ["N", 0.3333, 1.0, 0.1195], ["N", 0.1667, 0.1667, 0.1195], ["N", 0.3333, 0.5, 0.1195], ["N", 0.5, 0.8333, 0.1195], ["N", 0.5, 0.3333, 0.1195], ["N", 0.6667, 0.6667, 0.1195], ["N", 0.8333, 1.0, 0.1195], ["N", 0.6667, 0.1667, 0.1195], ["N", 0.8333, 0.5, 0.1195], ["N", 0.0, 0.8333, 0.1195], ["N", 1.0, 0.3333, 0.1195], ["Ga", 0.1667, 0.6667, 0.1595], ["Ga", 0.3333, 1.0, 0.1595], ["Ga", 0.1667, 0.1667, 0.1595], ["Ga", 0.3333, 0.5, 0.1595], ["Ga", 0.5, 0.8333, 0.1595], ["Ga", 0.5, 0.3333, 0.1595], ["Ga", 0.6667, 0.6667, 0.1595], ["Ga", 0.8333, 1.0, 0.1595], ["Ga", 0.6667, 0.1667, 0.1595], ["Ga", 0.8333, 0.5, 0.1595], ["Ga", 0.0, 0.8333, 0.1595], ["Ga", 1.0, 0.3333, 0.1595], ["N", 0.0, 0.5, 0.1726], ["N", 0.1667, 0.8333, 0.1726], ["N", 0.0, 0.0, 0.1726], ["N", 0.1667, 0.3333, 0.1726], ["N", 0.3333, 0.6667, 0.1726], ["N", 0.3333, 0.1667, 0.1726], ["N", 0.5, 0.5, 0.1726], ["N", 0.6667, 0.8333, 0.1726], ["N", 0.5, 0.0, 0.1726], ["N", 0.6667, 0.3333, 0.1726], ["N", 0.8333, 0.6667, 0.1726], ["N", 0.8333, 0.1667, 0.1726], ["Ga", 0.0, 0.5, 0.2127], ["Ga", 0.1667, 0.8333, 0.2127], ["Ga", 0.0, 0.0, 0.2127], ["Ga", 0.1667, 0.3333, 0.2127], ["Ga", 0.3333, 0.6667, 0.2127], ["Ga", 0.3333, 0.1667, 0.2127], ["Ga", 0.5, 0.5, 0.2127], ["Ga", 0.6667, 0.8333, 0.2127], ["Ga", 0.5, 0.0, 0.2127], ["Ga", 0.6667, 0.3333, 0.2127], ["Ga", 0.8333, 0.6667, 0.2127], ["Ga", 0.8333, 0.1667, 0.2127], ["N", 0.1667, 0.6667, 0.2258], ["N", 0.3333, 1.0, 0.2258], ["N", 0.1667, 0.1667, 0.2258], ["N", 0.3333, 0.5, 0.2258], ["N", 0.5, 0.8333, 0.2258], ["N", 0.5, 0.3333, 0.2258], ["N", 0.6667, 0.6667, 0.2258], ["N", 0.8333, 1.0, 0.2258], ["N", 0.6667, 0.1667, 0.2258], ["N", 0.8333, 0.5, 0.2258], ["N", 0.0, 0.8333, 0.2258], ["N", 1.0, 0.3333, 0.2258], ["H", 0.3333, 1.0, 0.2467], ["H", 0.1667, 0.1667, 0.2467], ["H", 0.3333, 0.5, 0.2467], ["H", 0.5, 0.8333, 0.2467], ["H", 0.6667, 0.6667, 0.2467], ["H", 0.6667, 0.1667, 0.2467], ["H", 0.8333, 0.5, 0.2467], ["H", 0.0, 0.8333, 0.2467], ["H", 1.0, 0.3333, 0.2467], ["O", 0.547, 0.0723, 0.6652], ["O", 0.2225, 0.8225, 0.9057], ["Sm", 0.1568, 0.9292, 0.7058], ["Sm", 0.4938, 0.1922, 0.6929], ["O", 0.0932, 0.509, 0.7903], ["Sm", 0.2056, 0.4493, 0.8231], ["O", 0.9072, 0.1972, 0.9645], ["Sr", 0.3834, 0.3183, 0.6418], ["O", 0.3147, 0.6739, 0.7428], ["O", 0.522, 0.4313, 0.9069], ["Sr", 0.3383, 0.9557, 0.6374], ["Sr", 0.449, 0.8558, 0.7036], ["O", 0.6728, 0.9648, 0.7355], ["O", 0.8241, 0.1687, 0.6139], ["O", 0.3321, 0.3841, 0.8449], ["O", 0.3436, 0.5856, 0.9648], ["O", 0.0211, 0.5105, 0.6142], ["O", 0.8165, 0.6208, 0.6131], ["O", 0.1798, 0.3053, 0.6116], ["Sr", 0.5708, 0.6188, 0.9408], ["O", 0.39, 0.5602, 0.7951], ["O", 0.8348, 0.4478, 0.8994], ["O", 0.0686, 0.3534, 0.7253], ["O", 0.9277, 0.9411, 0.7912], ["O", 0.0171, 0.5161, 0.9609], ["Sm", 0.2347, 0.2702, 0.7058], ["O", 0.189, 0.5902, 0.8557], ["Sm", 0.2282, 0.4607, 0.7611], ["Sm", 0.2713, 0.815, 0.8635], ["Sr", 0.9067, 0.133, 0.7495], ["O", 0.0663, 0.3866, 0.9095], ["O", 0.8189, 0.6998, 0.9598], ["O", 0.743, 0.8503, 0.6112], ["Sm", 0.6702, 0.4474, 0.8738], ["O", 0.4594, 0.9413, 0.7938], ["O", 0.0704, 0.0699, 0.726], ["O", 0.6456, 0.3049, 0.7241], ["Sr", 0.5936, 0.1278, 0.8293], ["Sr", 0.184, 0.0937, 0.7701], ["Sr", 0.153, 0.2617, 0.9452], ["O", 0.6358, 0.4486, 0.6547], ["Sr", 0.5812, 0.1171, 0.758], ["Sr", 0.084, 0.6039, 0.7184], ["O", 0.8657, 0.9753, 0.8482], ["Sm", 0.9232, 0.1259, 0.8137], ["Sm", 0.8263, 0.988, 0.944], ["O", 0.4745, 0.5292, 0.6129], ["O", 0.6058, 0.3409, 0.784], ["Sm", 0.9736, 0.436, 0.8683], ["Sr", 0.6408, 0.8019, 0.8707], ["Sm", 0.8935, 0.7363, 0.7607], ["Sr", 0.2141, 0.6255, 0.9303], ["Sr", 0.7902, 0.875, 0.702], ["Sr", 0.5113, 0.9298, 0.9175], ["Sr", 0.48, 0.2282, 0.9349], ["Sr", 0.2348, 0.5267, 0.6336], ["Sm", 0.9615, 0.2946, 0.6852], ["O", 0.9214, 0.4599, 0.6746], ["Sr", 0.7587, 0.5237, 0.6976], ["O", 0.3855, 0.0273, 0.7225], ["Sm", 0.8644, 0.3376, 0.935], ["O", 0.9382, 0.7694, 0.6912], ["O", 0.1151, 0.258, 0.7925], ["O", 0.8145, 0.4037, 0.8388], ["Sr", 0.5485, 0.7791, 0.7696], ["O", 0.0272, 0.0128, 0.9611], ["O", 0.2187, 0.7901, 0.6806], ["O", 0.8905, 0.5474, 0.7488], ["O", 0.3522, 0.2724, 0.967], ["Sr", 0.0071, 0.8265, 0.9262], ["O", 0.6741, 0.6522, 0.746], ["Sm", 0.6589, 0.6487, 0.6372], ["O", 0.1608, 0.3404, 0.669], ["O", 0.7839, 0.1148, 0.9129], ["Sr", 0.6579, 0.9662, 0.642], ["O", 0.689, 0.3282, 0.9606], ["O", 0.2629, 0.1166, 0.6769], ["O", 0.7125, 0.6423, 0.8506], ["O", 0.495, 0.9361, 0.8657], ["O", 0.8964, 0.658, 0.8008], ["O", 0.3617, 0.7648, 0.6115], ["O", 0.4192, 0.1733, 0.6104], ["Sr", 0.5357, 0.4648, 0.8164], ["O", 0.6105, 0.7608, 0.6692], ["Sm", 0.9197, 0.8121, 0.8305], ["Sr", 0.0151, 0.6914, 0.6459], ["O", 0.8651, 0.0818, 0.6727], ["O", 0.322, 0.3304, 0.7501], ["O", 0.799, 0.1939, 0.7905], ["O", 0.1572, 0.1741, 0.8999], ["Sr", 0.32, 0.4515, 0.889], ["Sm", 0.857, 0.4403, 0.7915], ["Sm", 0.5514, 0.4178, 0.7455], ["O", 0.5132, 0.2625, 0.8534], ["O", 0.6373, 0.848, 0.9626], ["O", 0.0077, 0.2728, 0.8495], ["O", 0.1167, 0.851, 0.7499], ["Sm", 0.9501, 0.1177, 0.8848], ["O", 0.4586, 0.6928, 0.9066], ["Sr", 0.0051, 0.1034, 0.6341], ["O", 0.1299, 0.8786, 0.6115], ["Sr", 0.7716, 0.3633, 0.6317], ["Sr", 0.2723, 0.1511, 0.8589], ["Sr", 0.2274, 0.7693, 0.782], ["O", 0.8501, 0.8978, 0.9064], ["O", 0.4597, 0.3744, 0.7022], ["O", 0.1427, 0.8976, 0.8428], ["O", 0.4581, 0.0111, 0.9595]]}, "structure_after_r2scan": {"lattice_angstrom": [[9.567, 5.524, 0.0], [-9.567, 5.524, 0.0], [0.0, 0.0, 48.844]], "sites_fractional": [["Ga", 0.0058, 0.5013, 0.5768], ["Ga", 0.1581, 0.8328, 0.5767], ["Ga", 0.0025, 0.9966, 0.5673], ["Ga", 0.1697, 0.334, 0.5758], ["Ga", 0.3397, 0.6859, 0.5773], ["Ga", 0.3425, 0.1654, 0.5764], ["Ga", 0.4942, 0.5083, 0.5756], ["Ga", 0.6827, 0.837, 0.5758], ["Ga", 0.4981, 0.9979, 0.5688], ["Ga", 0.6628, 0.3378, 0.5663], ["Ga", 0.8285, 0.6602, 0.5764], ["Ga", 0.8378, 0.1716, 0.5766], ["N", 0.1672, 0.6722, 0.5621], ["N", 0.3306, 0.9957, 0.5608], ["N", 0.174, 0.1649, 0.5618], ["N", 0.3293, 0.5093, 0.5621], ["N", 0.5141, 0.8392, 0.5613], ["N", 0.4967, 0.3404, 0.5607], ["N", 0.6663, 0.6653, 0.5612], ["N", 0.8399, 0.0078, 0.5605], ["N", 0.6661, 0.1689, 0.5614], ["N", 0.837, 0.4983, 0.5609], ["N", 0.9915, 0.8254, 0.5602], ["N", 0.0025, 0.3337, 0.5618], ["Ga", 0.1671, 0.6673, 0.5226], ["Ga", 0.3309, 0.9988, 0.5211], ["Ga", 0.1691, 0.1687, 0.5213], ["Ga", 0.3324, 0.5019, 0.5224], ["Ga", 0.5013, 0.8313, 0.5213], ["Ga", 0.4972, 0.3349, 0.5208], ["Ga", 0.6667, 0.6661, 0.522], ["Ga", 0.8323, 0.0007, 0.5209], ["Ga", 0.668, 0.1663, 0.5204], ["Ga", 0.8372, 0.5027, 0.521], ["Ga", 0.9988, 0.8302, 0.5207], ["Ga", 0.0009, 0.3341, 0.5223], ["N", 0.0, 0.5, 0.5082], ["N", 0.1667, 0.8333, 0.5082], ["N", 0.0, 0.0, 0.5082], ["N", 0.1667, 0.3333, 0.5082], ["N", 0.3333, 0.6667, 0.5082], ["N", 0.3333, 0.1667, 0.5082], ["N", 0.5, 0.5, 0.5082], ["N", 0.6667, 0.8333, 0.5082], ["N", 0.5, 0.0, 0.5082], ["N", 0.6667, 0.3333, 0.5082], ["N", 0.8333, 0.6667, 0.5082], ["N", 0.8333, 0.1667, 0.5082], ["Ga", 0.0, 0.5, 0.4681], ["Ga", 0.1667, 0.8333, 0.4681], ["Ga", 0.0, 0.0, 0.4681], ["Ga", 0.1667, 0.3333, 0.4681], ["Ga", 0.3333, 0.6667, 0.4681], ["Ga", 0.3333, 0.1667, 0.4681], ["Ga", 0.5, 0.5, 0.4681], ["Ga", 0.6667, 0.8333, 0.4681], ["Ga", 0.5, 0.0, 0.4681], ["Ga", 0.6667, 0.3333, 0.4681], ["Ga", 0.8333, 0.6667, 0.4681], ["Ga", 0.8333, 0.1667, 0.4681], ["N", 0.1667, 0.6667, 0.455], ["N", 0.3333, 1.0, 0.455], ["N", 0.1667, 0.1667, 0.455], ["N", 0.3333, 0.5, 0.455], ["N", 0.5, 0.8333, 0.455], ["N", 0.5, 0.3333, 0.455], ["N", 0.6667, 0.6667, 0.455], ["N", 0.8333, 1.0, 0.455], ["N", 0.6667, 0.1667, 0.455], ["N", 0.8333, 0.5, 0.455], ["N", 0.0, 0.8333, 0.455], ["N", 1.0, 0.3333, 0.455], ["Ga", 0.1667, 0.6667, 0.4149], ["Ga", 0.3333, 1.0, 0.4149], ["Ga", 0.1667, 0.1667, 0.4149], ["Ga", 0.3333, 0.5, 0.4149], ["Ga", 0.5, 0.8333, 0.4149], ["Ga", 0.5, 0.3333, 0.4149], ["Ga", 0.6667, 0.6667, 0.4149], ["Ga", 0.8333, 1.0, 0.4149], ["Ga", 0.6667, 0.1667, 0.4149], ["Ga", 0.8333, 0.5, 0.4149], ["Ga", 0.0, 0.8333, 0.4149], ["Ga", 1.0, 0.3333, 0.4149], ["N", 0.0, 0.5, 0.4018], ["N", 0.1667, 0.8333, 0.4018], ["N", 0.0, 0.0, 0.4018], ["N", 0.1667, 0.3333, 0.4018], ["N", 0.3333, 0.6667, 0.4018], ["N", 0.3333, 0.1667, 0.4018], ["N", 0.5, 0.5, 0.4018], ["N", 0.6667, 0.8333, 0.4018], ["N", 0.5, 0.0, 0.4018], ["N", 0.6667, 0.3333, 0.4018], ["N", 0.8333, 0.6667, 0.4018], ["N", 0.8333, 0.1667, 0.4018], ["Ga", 0.0, 0.5, 0.3617], ["Ga", 0.1667, 0.8333, 0.3617], ["Ga", 0.0, 0.0, 0.3617], ["Ga", 0.1667, 0.3333, 0.3617], ["Ga", 0.3333, 0.6667, 0.3617], ["Ga", 0.3333, 0.1667, 0.3617], ["Ga", 0.5, 0.5, 0.3617], ["Ga", 0.6667, 0.8333, 0.3617], ["Ga", 0.5, 0.0, 0.3617], ["Ga", 0.6667, 0.3333, 0.3617], ["Ga", 0.8333, 0.6667, 0.3617], ["Ga", 0.8333, 0.1667, 0.3617], ["N", 0.1667, 0.6667, 0.3486], ["N", 0.3333, 1.0, 0.3486], ["N", 0.1667, 0.1667, 0.3486], ["N", 0.3333, 0.5, 0.3486], ["N", 0.5, 0.8333, 0.3486], ["N", 0.5, 0.3333, 0.3486], ["N", 0.6667, 0.6667, 0.3486], ["N", 0.8333, 1.0, 0.3486], ["N", 0.6667, 0.1667, 0.3486], ["N", 0.8333, 0.5, 0.3486], ["N", 0.0, 0.8333, 0.3486], ["N", 1.0, 0.3333, 0.3486], ["H", 0.3333, 1.0, 0.3278], ["H", 0.1667, 0.1667, 0.3278], ["H", 0.3333, 0.5, 0.3278], ["H", 0.5, 0.8333, 0.3278], ["H", 0.6667, 0.6667, 0.3278], ["H", 0.6667, 0.1667, 0.3278], ["H", 0.8333, 0.5, 0.3278], ["H", 0.0, 0.8333, 0.3278], ["H", 1.0, 0.3333, 0.3278], ["Ga", 0.0006, 0.5072, 0.9974], ["Ga", 0.1699, 0.8356, 0.0066], ["Ga", 0.0082, 0.9996, 0.999], ["Ga", 0.1635, 0.3372, 0.0102], ["Ga", 0.3359, 0.6561, 0.9979], ["Ga", 0.3388, 0.1835, 0.0014], ["Ga", 0.4805, 0.4724, 0.0015], ["Ga", 0.6527, 0.8282, 0.9995], ["Ga", 0.4954, 0.0013, 0.995], ["Ga", 0.6727, 0.3322, 0.9977], ["Ga", 0.8265, 0.6691, 0.9956], ["Ga", 0.8413, 0.1685, 0.0001], ["N", 0.1717, 0.6677, 0.0122], ["N", 0.3326, 0.0091, 0.0125], ["N", 0.1656, 0.1685, 0.0146], ["N", 0.3339, 0.4969, 0.0166], ["N", 0.4893, 0.833, 0.0124], ["N", 0.5117, 0.3294, 0.0158], ["N", 0.6516, 0.656, 0.0109], ["N", 0.834, 0.9934, 0.0117], ["N", 0.6689, 0.1618, 0.0114], ["N", 0.8343, 0.5061, 0.0114], ["N", 0.9989, 0.8305, 0.0129], ["N", 0.9986, 0.3416, 0.0147], ["Ga", 0.1673, 0.6645, 0.0529], ["Ga", 0.3361, 0.0029, 0.0531], ["Ga", 0.1663, 0.1644, 0.0545], ["Ga", 0.3363, 0.5025, 0.0553], ["Ga", 0.4983, 0.8341, 0.0521], ["Ga", 0.5029, 0.3337, 0.0543], ["Ga", 0.6648, 0.665, 0.0517], ["Ga", 0.8329, 0.9987, 0.0522], ["Ga", 0.6659, 0.1658, 0.0516], ["Ga", 0.8326, 0.501, 0.0515], ["Ga", 0.9975, 0.832, 0.0532], ["Ga", 0.9966, 0.3345, 0.0544], ["N", 0.0, 0.5, 0.0663], ["N", 0.1667, 0.8333, 0.0663], ["N", 0.0, 0.0, 0.0663], ["N", 0.1667, 0.3333, 0.0663], ["N", 0.3333, 0.6667, 0.0663], ["N", 0.3333, 0.1667, 0.0663], ["N", 0.5, 0.5, 0.0663], ["N", 0.6667, 0.8333, 0.0663], ["N", 0.5, 0.0, 0.0663], ["N", 0.6667, 0.3333, 0.0663], ["N", 0.8333, 0.6667, 0.0663], ["N", 0.8333, 0.1667, 0.0663], ["Ga", 0.0, 0.5, 0.1063], ["Ga", 0.1667, 0.8333, 0.1063], ["Ga", 0.0, 0.0, 0.1063], ["Ga", 0.1667, 0.3333, 0.1063], ["Ga", 0.3333, 0.6667, 0.1063], ["Ga", 0.3333, 0.1667, 0.1063], ["Ga", 0.5, 0.5, 0.1063], ["Ga", 0.6667, 0.8333, 0.1063], ["Ga", 0.5, 0.0, 0.1063], ["Ga", 0.6667, 0.3333, 0.1063], ["Ga", 0.8333, 0.6667, 0.1063], ["Ga", 0.8333, 0.1667, 0.1063], ["N", 0.1667, 0.6667, 0.1195], ["N", 0.3333, 1.0, 0.1195], ["N", 0.1667, 0.1667, 0.1195], ["N", 0.3333, 0.5, 0.1195], ["N", 0.5, 0.8333, 0.1195], ["N", 0.5, 0.3333, 0.1195], ["N", 0.6667, 0.6667, 0.1195], ["N", 0.8333, 1.0, 0.1195], ["N", 0.6667, 0.1667, 0.1195], ["N", 0.8333, 0.5, 0.1195], ["N", 0.0, 0.8333, 0.1195], ["N", 1.0, 0.3333, 0.1195], ["Ga", 0.1667, 0.6667, 0.1595], ["Ga", 0.3333, 1.0, 0.1595], ["Ga", 0.1667, 0.1667, 0.1595], ["Ga", 0.3333, 0.5, 0.1595], ["Ga", 0.5, 0.8333, 0.1595], ["Ga", 0.5, 0.3333, 0.1595], ["Ga", 0.6667, 0.6667, 0.1595], ["Ga", 0.8333, 1.0, 0.1595], ["Ga", 0.6667, 0.1667, 0.1595], ["Ga", 0.8333, 0.5, 0.1595], ["Ga", 0.0, 0.8333, 0.1595], ["Ga", 1.0, 0.3333, 0.1595], ["N", 0.0, 0.5, 0.1726], ["N", 0.1667, 0.8333, 0.1726], ["N", 0.0, 0.0, 0.1726], ["N", 0.1667, 0.3333, 0.1726], ["N", 0.3333, 0.6667, 0.1726], ["N", 0.3333, 0.1667, 0.1726], ["N", 0.5, 0.5, 0.1726], ["N", 0.6667, 0.8333, 0.1726], ["N", 0.5, 0.0, 0.1726], ["N", 0.6667, 0.3333, 0.1726], ["N", 0.8333, 0.6667, 0.1726], ["N", 0.8333, 0.1667, 0.1726], ["Ga", 0.0, 0.5, 0.2127], ["Ga", 0.1667, 0.8333, 0.2127], ["Ga", 0.0, 0.0, 0.2127], ["Ga", 0.1667, 0.3333, 0.2127], ["Ga", 0.3333, 0.6667, 0.2127], ["Ga", 0.3333, 0.1667, 0.2127], ["Ga", 0.5, 0.5, 0.2127], ["Ga", 0.6667, 0.8333, 0.2127], ["Ga", 0.5, 0.0, 0.2127], ["Ga", 0.6667, 0.3333, 0.2127], ["Ga", 0.8333, 0.6667, 0.2127], ["Ga", 0.8333, 0.1667, 0.2127], ["N", 0.1667, 0.6667, 0.2258], ["N", 0.3333, 1.0, 0.2258], ["N", 0.1667, 0.1667, 0.2258], ["N", 0.3333, 0.5, 0.2258], ["N", 0.5, 0.8333, 0.2258], ["N", 0.5, 0.3333, 0.2258], ["N", 0.6667, 0.6667, 0.2258], ["N", 0.8333, 1.0, 0.2258], ["N", 0.6667, 0.1667, 0.2258], ["N", 0.8333, 0.5, 0.2258], ["N", 0.0, 0.8333, 0.2258], ["N", 1.0, 0.3333, 0.2258], ["H", 0.3333, 1.0, 0.2467], ["H", 0.1667, 0.1667, 0.2467], ["H", 0.3333, 0.5, 0.2467], ["H", 0.5, 0.8333, 0.2467], ["H", 0.6667, 0.6667, 0.2467], ["H", 0.6667, 0.1667, 0.2467], ["H", 0.8333, 0.5, 0.2467], ["H", 0.0, 0.8333, 0.2467], ["H", 1.0, 0.3333, 0.2467], ["O", 0.5725, 0.1115, 0.6578], ["O", 0.2337, 0.8262, 0.9049], ["Sm", 0.1402, 0.9048, 0.7041], ["Sm", 0.4819, 0.1841, 0.6903], ["O", 0.0842, 0.4943, 0.7929], ["Sm", 0.222, 0.4398, 0.8235], ["O", 0.9142, 0.1969, 0.9654], ["Sr", 0.3715, 0.3125, 0.6409], ["O", 0.2947, 0.6527, 0.7414], ["O", 0.5164, 0.4309, 0.9092], ["Sr", 0.3288, 0.9528, 0.6375], ["Sr", 0.4297, 0.8182, 0.7024], ["O", 0.6551, 0.9495, 0.7333], ["O", 0.8145, 0.1591, 0.613], ["O", 0.3672, 0.386, 0.8457], ["O", 0.3294, 0.5771, 0.9648], ["O", 0.0122, 0.5014, 0.6136], ["O", 0.8048, 0.6087, 0.6118], ["O", 0.1762, 0.3084, 0.612], ["Sr", 0.5637, 0.6156, 0.9417], ["O", 0.3955, 0.5372, 0.7906], ["O", 0.8363, 0.4486, 0.8988], ["O", 0.0323, 0.3213, 0.7257], ["O", 0.9144, 0.9281, 0.7907], ["O", 0.0135, 0.5202, 0.9605], ["Sm", 0.196, 0.2397, 0.7035], ["O", 0.2024, 0.5838, 0.8567], ["Sm", 0.2008, 0.4338, 0.7604], ["Sm", 0.2879, 0.8145, 0.8615], ["Sr", 0.8822, 0.0974, 0.7505], ["O", 0.0622, 0.3745, 0.9095], ["O", 0.8241, 0.7242, 0.9608], ["O", 0.743, 0.8488, 0.6108], ["Sm", 0.6533, 0.4269, 0.8745], ["O", 0.4465, 0.9163, 0.7924], ["O", 0.034, 0.0307, 0.7251], ["O", 0.6254, 0.2922, 0.7244], ["Sr", 0.5836, 0.1138, 0.8285], ["Sr", 0.166, 0.0718, 0.7704], ["Sr", 0.1579, 0.2763, 0.9465], ["O", 0.6196, 0.4372, 0.6554], ["Sr", 0.558, 0.0955, 0.7562], ["Sr", 0.0685, 0.5761, 0.7151], ["O", 0.8746, 0.9691, 0.8502], ["Sm", 0.9134, 0.1164, 0.8148], ["Sm", 0.8311, 0.9746, 0.9464], ["O", 0.4711, 0.5224, 0.6122], ["O", 0.581, 0.3148, 0.784], ["Sm", 0.9731, 0.4342, 0.8662], ["Sr", 0.6511, 0.7999, 0.8733], ["Sm", 0.8775, 0.7276, 0.759], ["Sr", 0.2107, 0.6209, 0.9286], ["Sr", 0.7673, 0.8517, 0.7006], ["Sr", 0.5125, 0.9314, 0.9177], ["Sr", 0.4585, 0.2259, 0.9353], ["Sr", 0.2134, 0.5206, 0.6366], ["Sm", 0.9036, 0.255, 0.6863], ["O", 0.8991, 0.445, 0.674], ["Sr", 0.7459, 0.5123, 0.698], ["O", 0.377, 0.001, 0.7178], ["Sm", 0.8543, 0.33, 0.9349], ["O", 0.9161, 0.7503, 0.6866], ["O", 0.1145, 0.242, 0.7946], ["O", 0.7943, 0.382, 0.8381], ["Sr", 0.529, 0.7632, 0.7676], ["O", 0.0534, 0.0241, 0.9623], ["O", 0.2047, 0.7607, 0.6778], ["O", 0.8885, 0.5386, 0.7472], ["O", 0.3778, 0.3263, 0.9722], ["Sr", 0.0219, 0.8298, 0.9272], ["O", 0.6595, 0.6404, 0.741], ["Sm", 0.6516, 0.6433, 0.6385], ["O", 0.1123, 0.3148, 0.6683], ["O", 0.779, 0.1013, 0.9146], ["Sr", 0.6354, 0.9493, 0.6395], ["O", 0.6744, 0.3251, 0.9606], ["O", 0.241, 0.0932, 0.674], ["O", 0.7108, 0.6361, 0.8523], ["O", 0.5161, 0.9226, 0.8638], ["O", 0.8387, 0.6269, 0.7995], ["O", 0.3614, 0.7634, 0.6116], ["O", 0.4139, 0.1707, 0.61], ["Sr", 0.5657, 0.4855, 0.8133], ["O", 0.5717, 0.7466, 0.6693], ["Sm", 0.9153, 0.8008, 0.8305], ["Sr", 0.9983, 0.6752, 0.6442], ["O", 0.8362, 0.0459, 0.6703], ["O", 0.2847, 0.2922, 0.7479], ["O", 0.781, 0.1755, 0.789], ["O", 0.1762, 0.1778, 0.9028], ["Sr", 0.3232, 0.4492, 0.8887], ["Sm", 0.8382, 0.4175, 0.7891], ["Sm", 0.5188, 0.4011, 0.7447], ["O", 0.4982, 0.205, 0.8645], ["O", 0.6245, 0.8441, 0.963], ["O", 0.0208, 0.2701, 0.8502], ["O", 0.1107, 0.8412, 0.7504], ["Sm", 0.9603, 0.1195, 0.8874], ["O", 0.4557, 0.6892, 0.9077], ["Sr", 0.9916, 0.1006, 0.6339], ["O", 0.1257, 0.8703, 0.611], ["Sr", 0.7424, 0.3375, 0.6323], ["Sr", 0.2691, 0.1401, 0.8589], ["Sr", 0.2128, 0.751, 0.7811], ["O", 0.8641, 0.8943, 0.9075], ["O", 0.4292, 0.3577, 0.7003], ["O", 0.149, 0.8875, 0.839], ["O", 0.4496, 0.0119, 0.9598]]}, "definitions": "The barrier for holes is the channel's valence edge less the insulator's, and that for electrons is the insulator's conduction edge less the channel's. By our own rule, the glass's valence edge passes over one filled level for every 20 anions, which in oxides usually puts it 0.2 to 0.7 eV under the highest, and with nitrogen can put it further. Its conduction edge passes over up to as many empty levels that are spread over fewer than ten atoms.", "run_times": ["r²SCAN and HSE06 on the channel's crystal in our DFT code (4 atoms): 11 s on 16 vCPUs (Intel Xeon).", "melt, quench and vibrations of the glass with PET-MAD, 6 runs (99 atoms): 731 to 2,179 s each on 4 vCPUs (AMD EPYC, Intel Xeon).", "r²SCAN relaxation of the glass in our DFT code, 6 runs (99 atoms): 181 to 901 s each on 16 vCPUs (Intel Xeon).", "levels of the glass in our DFT code, once with HSE06 and twice with dielectric-dependent PBE0, 6 runs (99 atoms): 535 to 1,713 s each on 16 vCPUs (Intel Xeon).", "melt and quench of the insulator on the channel with PET-MAD, 10 runs (276 atoms): 466 to 3,354 s each on 16 vCPUs (AMD EPYC, Intel Xeon).", "r²SCAN relaxation of the stack in our DFT code, 10 runs (366 atoms): 627 to 1,033 s each on 16 vCPUs (Intel Xeon)."]}